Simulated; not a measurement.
{"formula": "NiZnSi", "space_group": "P4/nmm", "property": "plasma frequency and Fermi velocity", "method": {"name": "r²SCAN", "program": "The DFT code and BoltzTraP2 26.3.1", "known_error": "In our tests on 28 metals, its plasma frequencies missed the measured ones by 13% in the median and were mostly too high, most of all in the magnets Fe and FeSn, at 1.7 and 2.6 times the measured."}, "notes": ["BoltzTraP2 interpolated the bands from 250 irreducible k-points. The sums over the Fermi surface are at 300 K, without spin–orbit coupling. The plasma frequency is Drude's, unscreened. All electrons are taken to have one mean free path λ, which isn't calculated. Correlations that make electrons heavier are left out."], "structure": {"origin_choice": 2, "cell": {"a": 3.765, "c": 5.577}, "sites": [["Ni", "2a", 0.75, 0.25, 0], ["Zn", "2c", 0.25, 0.25, 0.3127], ["Si", "2c", 0.25, 0.25, 0.7502]], "relaxed_in": "r²SCAN", "starting_structure": "a calculated one from the Alexandria database"}, "values": {"plasma_frequency_eV": 6.57, "rms_fermi_velocity_1e5_m_per_s": 6.84, "resistivity_times_mean_free_path_1e-16_ohm_m2": 8.13, "lowest_plasma_frequency_eV": 6.31, "highest_plasma_frequency_eV": 6.69, "resistivity_times_mean_free_path_along_best_axis_1e-16_ohm_m2": 7.64, "resistivity_times_mean_free_path_along_worst_axis_1e-16_ohm_m2": 9.34}, "ground_state": {"method": "r²SCAN", "program": "dft", "energy_above_hull_meV_per_atom": 114, "magnetic_order": "none"}, "notes_on_the_results": {"notes": ["The plasma frequency is 6.69 eV in the ab plane and 6.31 along c, with a root mean square of 6.57. On their own k-mesh, these sums have 0.46 states per eV and atom at the Fermi level.", "The resistivity times λ is 7.64 × 10⁻¹⁶ Ω m² in the ab plane and 9.34 along c, with a harmonic mean of 8.13."]}, "run_times": {"this_property": ["r²SCAN single point with band energies, 3 runs (6 atoms, 576 k-points): from 14 s (bands at 100 k-points) to 26 s (bands at 320 k-points) on 4 vCPUs (Intel Xeon), summing to 61 s.", "BoltzTraP2, band interpolation and Boltzmann transport, 2 runs (6 atoms, 4 bands): 10 s (100 irreducible k-points) and 10 s (250 irreducible k-points) on 4 vCPUs (AMD EPYC).", "Together these used 5.4 vCPU-minutes."]}}